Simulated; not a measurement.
{"title": "HF breaking the last Si–N back bond of (*NH)SiF(CH₃)₂, on α-cristobalite SiO₂(101) with 4.9 single silanols per nm²", "sort": "cleavage of the last back bond", "process": "chemical etching, by neutral molecules or atoms in a vacuum, with no ions, light or solvent", "equation": "(*NH)SiF(CH₃)₂ + HF(g) → *NH₂ + SiF₂(CH₃)₂(g)", "notation": "A star marks an atom that is bound to the rest of the solid, a dot a dangling bond, and (g) one molecule or atom in the gas.", "surface": "α-cristobalite SiO₂(101) with 4.9 single silanols per nm². In place of one OH, a further Si atom with CH₃, CH₃ and F was bound to the surface through NH.", "molecules": ["HF, hydrogen fluoride"], "series": [{"series": "A molecule breaks one of a surface atom's bonds (the proton's relay: none; the surface: α-cristobalite SiO₂(101) with 4.9 single silanols per nm²; the site: 1; the bond: to *NH (a back bond); the atom's end groups: F(CH₃)₂; the atom's bonds to the solid: 1; the added atom: Si through NH)", "what_changes": "the etchant", "here": "HF"}, {"series": "A molecule breaks one of a surface atom's bonds (the etchant: HF; the surface: α-cristobalite SiO₂(101) with 4.9 single silanols per nm²; the site: 1; the bond: to *NH (a back bond); the atom's end groups: F(CH₃)₂; the atom's bonds to the solid: 1; the added atom: Si through NH)", "what_changes": "the proton's relay", "here": "none"}, {"series": "A molecule breaks one of a surface atom's bonds (the etchant: HF; the proton's relay: none; the surface: α-cristobalite SiO₂(101) with 4.9 single silanols per nm²; the site: 1; the bond: to *NH (a back bond); the atom's bonds to the solid: 1; the added atom: Si through NH)", "what_changes": "the atom's end groups", "here": "F(CH₃)₂"}], "method": {"slab": "The slab was cut from the bulk crystal, with two sheets of tetrahedra. Its lowest layers are held at the bulk's places, and their cut bonds are capped with H. Its top was annealed with the learned potential PET-MAD-S 1.6, and r²SCAN+rVV10 then chose among several forms. For this record DFT relaxed all but the 40 held atoms of the slab's 122 (Si₃₃C₂H₂₂NO₆₃F), in a periodic cell of 12.86 by 12.86 Å at 99° (1.63 nm²) that is 25 Å high. The cell's sides and the held atoms' places were set beforehand, with our DFT code, another plane-wave PAW code.", "dft": "Plane-wave PAW DFT in VASP 6.6.1, with a cutoff of 500 eV, the Γ point alone, Gaussian smearing of 0.01 eV and a dipole correction. Each gas is one molecule in a box, at the same cutoff. The PAW datasets are VASP's C_GW_new, F_GW_new, H_GW, N_GW_new, O_GW_new and Si, whose projectors are applied in real space on slabs. Structures were converged on r²SCAN+rVV10's own forces, to 0.03 eV/Å unless a doubt says otherwise, by our optimiser, in which a learned potential only chooses the next point. Each energy is then a single point from a fresh start, with its total moment held at a whole number. Where a closed shell on a slab had orbitals that polarise easily, or a narrow gap, a start with opposed moments was tried too, and a triplet if that won, if the gap was narrow or, in r²SCAN+rVV10, if one atom had filled and empty levels close together. A molecule with a small gap was tried at other total moments. Other methods began from r²SCAN+rVV10's moments, and on a slab kept an open shell's total. The lowest state is given, and that search can miss a lower one. The values in HSE06-D3(BJ), rev-vdW-DF2 and RPBE are such single points on r²SCAN+rVV10's structures, and not those methods' own minima or saddles. RPBE has no dispersion term, so can put a state that dispersion binds, as it does a large adsorbed molecule, far too high. Short launches in RPBE start each run, seed its spins, and print the charges of r²SCAN+rVV10's orbitals, which they then hold still. Their energies and forces, of which VASP can warn, aren't used. HSE06's exact exchange is on VASP's coarser grid (PRECFOCK = Fast), which by an estimate puts about 1% of such cases off by 0.02 to 0.05 eV, or over 10% of a small value.", "search": "Paths were searched with the potential PET-MAD (PET-MAD-S 1.6, learned from r²SCAN without spin), with D3(BJ) added. From 1 choice of reacting atoms it relaxed 161 poses with the bonds half made, tried to climb from 11 of them to saddles, and drove the bonds from 16 other starts, and found 27 paths, repeats included. 2 of the lowest paths were then tried in DFT. The record gives one that runs downhill from the gas if there is one, and otherwise the lowest, preferring those without side reactions. Each saddle has a negative curvature in DFT, and was followed down on both sides. A lower path, or another reaction altogether, may exist. Any barrier between the gas and the path's start wasn't searched for in DFT. Beside those counts, a second search from 28 new starts, with another learned potential, offered DFT one further path. The lowest product was also sought by a second search, from new starts. Adsorbed forms were then sought again, by 266 relaxations on PET-MAD, this time also keeping those in which a proton passes to a base. DFT relaxed 2 of the new forms, which gave the adsorbed complex. That further search for adsorbed forms also began on N and O atoms within 5.8 Å of the reacting atom, as it did in only a few like steps.", "clusters": "A value “on a cluster” is the slab's in HSE06-D3(BJ), plus the named method's less HSE06-D3(BJ)'s on C2H11F2NSi2, which is cut from each structure around the reacting atoms, with H on its 3 cut bonds. A gas is its own cluster. Those runs are PySCF's, all-electron and scalar-relativistic (X2C), with density fitting and no counterpoise correction. The functionals are in x2c-TZVPPall with added diffuse functions, and the VV10 and rVV10 terms are evaluated on densities that were converged without them. CCSD(T) is on restricted Hartree–Fock orbitals in x2c-TZVPPall, with a frozen core, and without the empty natural orbitals that MP2 and HSE06 hardly fill. MP2 adds those orbitals and the step to x2c-QZVPPall with diffuse functions, without extrapolating. Whatever the cluster leaves out, such as most of a molecule's binding by dispersion, stays the hybrid's. As a test of the cut, the change from r²SCAN+rVV10 to HSE06-D3(BJ) in the reaction energy differs by 0.05 eV between cluster and slab, or 9% of that value. In six steps of deposition, ωB97M-V's values on a cluster lay a mean 0.07 eV (6%) from its values on the whole slab in our DFT code, mostly binding more, and 0.19 eV (25%) for one adsorption.", "zero_point_terms": "They are harmonic, from the vibrations of 15 atoms at and around the reacting bonds, with all the others held. DFT's are from central differences of 0.03 Å, which soften the turning of an X–H, so that a free H₂'s or HF's reads up to about 200i cm⁻¹. "}, "known_errors": ["Where 17 saddles from the same search were set against experiments, mostly for small molecules on silicon and metals, r²SCAN+rVV10's energy from the gas was off by 0.38 eV on average (70% of their mean size), and too low in 16. Against seven measured activation energies of eliminations from silanes, halodisilanes and germanes in the gas, r²SCAN+rVV10 with zero-point terms was off by 0.18 eV on average (8%), and missed our mark on the changes between like reactions (0.28 eV off, or about 100% of their mean size). On those molecules ωB97M-V (7%) and CCSD(T) (5%) met our marks. The highest step of one atom's removal didn't predict the measured activation energies of eight whole etches of Si and SiO₂, and missed our mark. Three of those, all by halogens or their atoms, had a stage for which no path to a stable product was found, and the other five were off by 0.8 eV on average (about 80%). These checks, and any counts of repeated searches, are from calculations in our DFT code, another code. The quickest 26 of 28 steps that were searched afresh in both codes had the same sort of outcome, though in one a search found only a part of the path. Their r²SCAN+rVV10 barriers and other energies differed by a mean 0.018 eV (under 2%), and by at most 0.05 eV but for two reaction energies (0.13 and 0.28 eV), whose searches probably found different products. The other 2 weren't compared.", "In a random 44 steps with a whole barrier, a harder search from another seed moved that by a mean 0.04 eV (3%), and lowered no highest saddle by over 0.05 eV, but in two it found only a barrier 0.3 or 0.5 eV (5 or 48%) higher. Of eight with a partial or stray path, it lowered one by 1.05 eV (75% of those barriers' mean). Of 11 with no barrier, it gave a saddle in one. ", "Energies are electronic ones, extrapolated to no smearing, with no zero-point, thermal or entropy terms and no spin–orbit coupling. They hold for this slab and coverage, and the slab's size wasn't varied for this case.", "A lower adsorbed form may still lie nearby. "], "reacting_bonds": {"mechanism_searched": "The reacting Si atom gains F, and the N atom from which it parts gains H.", "site_and_mechanism": "directly", "bonds_to_form": ["Si112–F123", "N111–H124"], "bonds_to_break": ["F123–H124", "Si112–N111"]}, "outcome": "Two saddles were found on the path.", "values": [{"quantity": "barrier", "definition": "The energy of saddle 1 less that of the adsorbed complex. It's the path's largest rise from a minimum to a later saddle. The path itself starts 0.30 eV above the latter, and no barrier between those two was calculated.", "eV": {"r²SCAN+rVV10": 0.87, "CCSD(T) on a cluster": null, "HSE06-D3(BJ)": 0.95, "rev-vdW-DF2": 0.8, "RPBE": 0.96, "ωB97M-V on a cluster": null}, "agreement": "The slab's 3 methods with dispersion span 0.15 eV, or 17% of r²SCAN+rVV10's value.", "zero_point_term_to_add_eV": {"r²SCAN+rVV10": -0.05}}, {"quantity": "saddle's energy from the gas", "definition": "The energy of saddle 1 less that of the reactants apart. It's negative where the saddle lies below the gas's level.", "eV": {"r²SCAN+rVV10": 0.17, "CCSD(T) on a cluster": 0.44, "HSE06-D3(BJ)": 0.29, "rev-vdW-DF2": 0.15, "RPBE": 0.52, "ωB97M-V on a cluster": 0.31}, "agreement": "The slab's 3 methods with dispersion agree on the sign, and span 0.14 eV, or 82% of r²SCAN+rVV10's value. RPBE, without dispersion, has the same sign as r²SCAN+rVV10.", "zero_point_term_to_add_eV": {"r²SCAN+rVV10": 0.02}}, {"quantity": "reverse barrier", "definition": "The energy of saddle 1 less that of the path's end. It's the largest such rise on the way back from the path's end.", "eV": {"r²SCAN+rVV10": 1.24, "CCSD(T) on a cluster": 1.4, "HSE06-D3(BJ)": 1.23, "rev-vdW-DF2": 1.15, "RPBE": 1.36, "ωB97M-V on a cluster": 1.28}, "agreement": "The slab's 3 methods with dispersion span 0.09 eV, or 7% of r²SCAN+rVV10's value.", "zero_point_term_to_add_eV": {"r²SCAN+rVV10": -0.07}}, {"quantity": "adsorption energy", "definition": "The energy of the adsorbed complex less that of the reactants apart. It's negative where the gas binds, before it reacts. Only places near the reacting sites were searched.", "eV": {"r²SCAN+rVV10": -0.7, "CCSD(T) on a cluster": null, "HSE06-D3(BJ)": -0.65, "rev-vdW-DF2": -0.65, "RPBE": -0.44, "ωB97M-V on a cluster": null}, "agreement": "The slab's 3 methods with dispersion agree on the sign, and span 0.05 eV, or 7% of r²SCAN+rVV10's value. RPBE, without dispersion, has the same sign as r²SCAN+rVV10.", "zero_point_term_to_add_eV": {"r²SCAN+rVV10": 0.06}}, {"quantity": "reaction energy", "definition": "The energy of the products apart less that of the reactants apart. It's negative where the step releases energy. The surface after was relaxed from this path's end, and may not be in its lowest form.", "eV": {"r²SCAN+rVV10": -0.6, "CCSD(T) on a cluster": -0.5, "HSE06-D3(BJ)": -0.45, "rev-vdW-DF2": -0.57, "RPBE": -0.94, "ωB97M-V on a cluster": -0.49}, "agreement": "The slab's 3 methods with dispersion agree on the sign, and span 0.15 eV, or 25% of r²SCAN+rVV10's value. RPBE, without dispersion, has the same sign as r²SCAN+rVV10.", "zero_point_term_to_add_eV": {"r²SCAN+rVV10": 0.07}}, {"quantity": "reaction energy before anything leaves", "definition": "The energy of the path's end less that of the reactants apart.", "eV": {"r²SCAN+rVV10": -1.07, "CCSD(T) on a cluster": -0.96, "HSE06-D3(BJ)": -0.94, "rev-vdW-DF2": -1.0, "RPBE": -0.84, "ωB97M-V on a cluster": -0.97}, "agreement": "The slab's 3 methods with dispersion agree on the sign, and span 0.13 eV, or 12% of r²SCAN+rVV10's value. RPBE, without dispersion, has the same sign as r²SCAN+rVV10.", "zero_point_term_to_add_eV": {"r²SCAN+rVV10": 0.08}}, {"quantity": "desorption energy of what leaves", "definition": "The energy of the products apart less that of the path's end. It includes the surface's relaxation afterwards, and no barrier to it was searched for.", "eV": {"r²SCAN+rVV10": 0.48, "CCSD(T) on a cluster": 0.46, "HSE06-D3(BJ)": 0.49, "rev-vdW-DF2": 0.42, "RPBE": -0.1, "ωB97M-V on a cluster": 0.48}, "agreement": "The slab's 3 methods with dispersion agree on the sign, and span 0.07 eV, or 15% of r²SCAN+rVV10's value. RPBE, without dispersion, has the opposite sign to r²SCAN+rVV10.", "zero_point_term_to_add_eV": {"r²SCAN+rVV10": -0.01}}], "rate_constants": {"about": "log₁₀ of rates in s⁻¹ over one saddle at one site, by harmonic transition-state theory. Each takes its method's energies, and r²SCAN+rVV10's quantum vibrations of the atoms that the zero-point terms cover, with those under 50 cm⁻¹ raised to that. The spread is that of the methods with dispersion. It isn't the whole error, since tunnelling, other paths, anharmonic motion and the other atoms' entropy are left out. None is given where a barrier is too low for the theory, or from a molecule that the method binds by under 3kT. They haven't been checked against measurements, and aren't rates of growth or etching.", "tables": [{"of": "From the gas over saddle 1. It's for a free site and an ideal gas at 1 Torr, and holds while adsorbed molecules mostly desorb again. None is given where they would mostly fill the site.", "rates": [{"celsius": 250, "log10_per_second": {"r²SCAN+rVV10": 1.2, "CCSD(T) on a cluster": -1.4, "HSE06-D3(BJ)": 0.0, "rev-vdW-DF2": 1.4, "RPBE": -2.2, "ωB97M-V on a cluster": -0.1}, "spread_in_decades": 2.8}, {"celsius": 600, "log10_per_second": {"r²SCAN+rVV10": 1.9, "CCSD(T) on a cluster": 0.3, "HSE06-D3(BJ)": 1.2, "rev-vdW-DF2": 2.0, "RPBE": -0.1, "ωB97M-V on a cluster": 1.1}, "spread_in_decades": 1.7}]}, {"of": "From the adsorbed complex over saddle 1. The molecule can desorb instead, so this doesn't rank gases by how readily they react.", "rates": [{"celsius": 25, "log10_per_second": {"r²SCAN+rVV10": -1.4, "HSE06-D3(BJ)": -2.7, "rev-vdW-DF2": -0.3, "RPBE": -2.9}, "spread_in_decades": 2.4}, {"celsius": 250, "log10_per_second": {"r²SCAN+rVV10": 4.5, "HSE06-D3(BJ)": 3.8, "rev-vdW-DF2": 5.2, "RPBE": 3.7}, "spread_in_decades": 1.4}, {"celsius": 600, "log10_per_second": {"r²SCAN+rVV10": 7.7, "HSE06-D3(BJ)": 7.3, "rev-vdW-DF2": 8.1, "RPBE": 7.2}, "spread_in_decades": 0.8}]}, {"of": "Backwards from the path's end over saddle 1. The molecule can desorb instead, so this doesn't rank gases by how readily they react.", "rates": [{"celsius": 25, "log10_per_second": {"r²SCAN+rVV10": -8.3, "CCSD(T) on a cluster": -10.9, "HSE06-D3(BJ)": -8.1, "rev-vdW-DF2": -6.7, "RPBE": null, "ωB97M-V on a cluster": -9.0}, "spread_in_decades": 4.2}, {"celsius": 250, "log10_per_second": {"r²SCAN+rVV10": 0.0, "CCSD(T) on a cluster": -1.5, "HSE06-D3(BJ)": 0.1, "rev-vdW-DF2": 0.9, "RPBE": null, "ωB97M-V on a cluster": -0.3}, "spread_in_decades": 2.4}, {"celsius": 600, "log10_per_second": {"r²SCAN+rVV10": 4.4, "CCSD(T) on a cluster": 3.5, "HSE06-D3(BJ)": 4.5, "rev-vdW-DF2": 5.0, "RPBE": null, "ωB97M-V on a cluster": 4.2}, "spread_in_decades": 1.5}]}]}, "notes": ["A separate search over sites and conformers found no product of this equation alone that lies more than 0.05 eV below this path's.", "CCSD(T) on a cluster gave no energy for the adsorbed complex. That calculation wasn't run.", "ωB97M-V on a cluster gave no energy for the adsorbed complex. That calculation wasn't run."], "states": {"about": "All of these are r²SCAN+rVV10's, unless a key names another method. An atom's number is its place in the cell, and a bonded neighbour is any atom within about 1.3 times the sum of the covalent radii, which at a saddle can be a mere contact. Energies count from the surface before the step, with any arriving gas far away. An imaginary wavenumber is from DFT's curvature along a direction that the optimiser's model gave, so its size is roughly a lower limit. Stiff vibrations are the harmonic ones above 1300 cm⁻¹, of the atoms around the reacting bonds alone. A slab's gap and edges are those of the whole thin slab at its k-points, surface states and underside included, so they aren't the material's own. Where a molecule has no bound empty level, its LUMO is a state of its box. The dipole is the whole cell's, and is positive where its positive end is on top. Bader's charges are from VASP's smooth valence density, in basins that critic2 found, and in tests lay up to 0.23 e from those of our DFT code (about 6% of Si's, and 10% of H's). ", "in_order": [{"state": "the surface before the step", "is": "a minimum", "lengths_Å": {"Si112–N111": 1.71}, "bonded_neighbours_Å": {"N111": "H122 1.02, Si81 1.70, Si112 1.71", "Si112": "F121 1.65, N111 1.71, C113 1.84, C117 1.84"}, "bader_charges_e": {"N111": -2.03, "Si112": 2.98}, "gap_eV": {"r²SCAN+rVV10": 6.01, "HSE06-D3(BJ)": 6.88}, "band_edges_from_the_vacuum_eV": {"r²SCAN+rVV10": {"highest_filled": -7.14, "lowest_empty": -1.13}, "HSE06-D3(BJ)": {"highest_filled": -7.9, "lowest_empty": -1.02}}, "dipole_e_Å": 0.33, "angles_deg": {"Si112–N111–Si81": 124}}, {"state": "the arriving gas", "is": "a molecule of HF", "lengths_Å": {"F123–H124": 0.92}, "stiff_vibrations_per_cm": [4055], "bonded_neighbours_Å": {"F123": "H124 0.92", "H124": "F123 0.92"}, "bader_charges_e": {"F123": -0.77, "H124": 0.77}, "homo_lumo_gap_eV": {"r²SCAN+rVV10": 9.72, "HSE06-D3(BJ)": 10.73}}, {"state": "the adsorbed complex", "is": "a minimum off the path, the lowest that was found with the gas whole, which may lie at another site", "energy_eV": -0.7, "lengths_Å": {"F123–H124": 0.99, "H124–O105": 1.45, "F123–H104": 1.81}, "bonded_neighbours_Å": {"H104": "O100 0.97", "O105": "H108 0.98, Si82 1.65", "F123": "H124 0.99", "H124": "F123 0.99"}, "bader_charges_e": {"H104": 0.7, "O105": -1.46, "F123": -0.81, "H124": 0.77, "sum over the atoms from the gas": -0.05}, "gap_eV": {"r²SCAN+rVV10": 5.61, "HSE06-D3(BJ)": 6.49}, "dipole_e_Å": 0.19}, {"state": "the path's start", "is": "a minimum", "energy_eV": -0.41, "lengths_Å": {"Si112–F123": 3.34, "N111–H124": 1.8, "F123–H124": 0.95, "Si112–N111": 1.73}, "bonded_neighbours_Å": {"N111": "H122 1.02, Si81 1.72, Si112 1.73", "Si112": "F121 1.65, N111 1.73, C113 1.84, C117 1.84", "F123": "H124 0.95", "H124": "F123 0.95"}, "bader_charges_e": {"N111": -2.01, "Si112": 2.97, "F123": -0.81, "H124": 0.74, "sum over the atoms from the gas": -0.06}, "gap_eV": {"r²SCAN+rVV10": 6.53, "HSE06-D3(BJ)": 7.48}, "dipole_e_Å": 0.18}, {"state": "saddle 1", "is": "a saddle", "energy_eV": 0.17, "lengths_Å": {"Si112–F123": 2.11, "N111–H124": 1.25, "F123–H124": 1.19, "Si112–N111": 1.83}, "angles_deg": {"H124–F123–Si112": 70, "N111–Si112–F123": 70, "F123–H124–N111": 139, "Si112–N111–H124": 80}, "imaginary_wavenumber_per_cm": 646, "bonded_neighbours_Å": {"N111": "H122 1.02, H124 1.25, Si81 1.74, Si112 1.83", "Si112": "F121 1.70, F123 2.11, N111 1.83, C113 1.85, C117 1.85", "F123": "H124 1.19, Si112 2.11", "H124": "F123 1.19, N111 1.25"}, "bader_charges_e": {"N111": -1.9, "Si112": 2.95, "F123": -0.79, "H124": 0.62}, "gap_eV": {"r²SCAN+rVV10": 6.61, "HSE06-D3(BJ)": 7.51}, "dipole_e_Å": -0.03}, {"state": "intermediate 1", "is": "a minimum", "energy_eV": -0.58, "lengths_Å": {"Si112–F123": 1.67, "N111–H124": 1.02, "F123–H124": 2.18, "Si112–N111": 1.95}, "bonded_neighbours_Å": {"N111": "H124 1.02, H122 1.02, Si81 1.79, Si112 1.95", "Si112": "F123 1.67, F121 1.83, C113 1.86, C117 1.86, N111 1.95", "F123": "Si112 1.67", "H124": "N111 1.02"}, "bader_charges_e": {"N111": -1.71, "Si112": 3.0, "F123": -0.87, "H124": 0.48}, "gap_eV": {"r²SCAN+rVV10": 5.84, "HSE06-D3(BJ)": 6.77}, "dipole_e_Å": -0.26}, {"state": "saddle 2", "is": "a saddle", "energy_eV": -0.42, "lengths_Å": {"Si112–F123": 1.65, "N111–H124": 1.02, "F123–H124": 2.13, "Si112–N111": 2.15}, "angles_deg": {"H124–F123–Si112": 84, "N111–Si112–F123": 78, "F123–H124–N111": 94, "Si112–N111–H124": 102}, "bonded_neighbours_Å": {"N111": "H124 1.02, H122 1.02, Si81 1.76, Si112 2.15", "Si112": "F123 1.65, F121 1.73, C117 1.86, C113 1.87, N111 2.15", "F123": "Si112 1.65", "H124": "N111 1.02"}, "bader_charges_e": {"N111": -1.67, "Si112": 3.0, "F123": -0.86, "H124": 0.48}, "gap_eV": {"r²SCAN+rVV10": 5.71, "HSE06-D3(BJ)": 6.58}, "dipole_e_Å": -0.23}, {"state": "the path's end", "is": "a minimum", "energy_eV": -1.07, "lengths_Å": {"Si112–F123": 1.6, "N111–H124": 1.01, "F123–H124": 2.19, "Si112–N111": 3.79}, "bonded_neighbours_Å": {"N111": "H124 1.01, H122 1.02, Si81 1.70", "Si112": "F123 1.60, F121 1.61, C117 1.83, C113 1.83", "F123": "Si112 1.60", "H124": "N111 1.01"}, "bader_charges_e": {"N111": -1.71, "Si112": 3.02, "F123": -0.85, "H124": 0.49}, "gap_eV": {"r²SCAN+rVV10": 5.76, "HSE06-D3(BJ)": 6.65}, "dipole_e_Å": 0.38}, {"state": "the surface after the step", "is": "a minimum", "lengths_Å": {"N111–H124": 1.01}, "stiff_vibrations_per_cm": [1584, 3482, 3586], "bonded_neighbours_Å": {"N111": "H124 1.01, H122 1.02, Si81 1.71", "H124": "N111 1.01"}, "bader_charges_e": {"N111": -1.69, "H124": 0.48}, "gap_eV": {"r²SCAN+rVV10": 6.04, "HSE06-D3(BJ)": 6.97}, "band_edges_from_the_vacuum_eV": {"r²SCAN+rVV10": {"highest_filled": -7.45, "lowest_empty": -1.41}, "HSE06-D3(BJ)": {"highest_filled": -8.25, "lowest_empty": -1.28}}, "dipole_e_Å": 0.07}, {"state": "the leaving gas", "is": "a molecule of SiC₂H₆F₂", "lengths_Å": {"Si112–F123": 1.6}, "bonded_neighbours_Å": {"Si112": "F121 1.59, F123 1.60, C117 1.84, C113 1.84", "F123": "Si112 1.60"}, "bader_charges_e": {"Si112": 3.04, "F123": -0.85}, "homo_lumo_gap_eV": {"r²SCAN+rVV10": 7.61, "HSE06-D3(BJ)": 7.99}}]}, "structures": {"about": "Positions in Å of the reacting groups and the atoms that hold them, with the vacuum along +z. The minima and saddles are r²SCAN+rVV10's. The slab is periodic in its plane, so two bonded atoms may be printed a cell apart.", "the path's start": "Si81 5.09 12.28 12.74; N111 4.95 11.54 14.30; Si112 4.39 12.40 15.69; C113 4.46 11.30 17.16; H114 4.04 11.78 18.05; H115 3.91 10.37 16.99; H116 5.51 11.04 17.37; C117 5.23 14.03 15.80; H118 6.32 13.90 15.81; H119 4.98 14.66 14.94; H120 4.93 14.56 16.71; F121 2.80 12.74 15.44; H122 4.71 10.55 14.26; F123 7.49 11.25 15.26; H124 6.66 11.33 14.81", "saddle 1": "Si81 5.10 12.30 12.74; N111 4.93 11.63 14.35; Si112 4.36 12.69 15.73; C113 4.03 11.81 17.33; H114 3.04 12.05 17.71; H115 4.09 10.73 17.19; H116 4.79 12.08 18.07; C117 4.84 14.46 15.59; H118 5.88 14.65 15.87; H119 4.69 14.82 14.56; H120 4.18 15.06 16.22; F121 2.76 12.84 15.19; H122 4.52 10.70 14.34; F123 6.39 12.17 16.02; H124 5.97 11.66 15.03", "saddle 2": "Si81 5.11 12.32 12.75; N111 4.90 11.70 14.38; Si112 4.27 13.01 15.96; C113 3.27 13.18 17.54; H114 2.45 13.89 17.42; H115 2.83 12.22 17.82; H116 3.91 13.49 18.36; C117 4.98 14.61 15.33; H118 6.06 14.54 15.18; H119 4.52 14.94 14.39; H120 4.80 15.39 16.07; F121 2.81 12.85 15.04; H122 4.26 10.90 14.39; F123 5.51 12.20 16.68; H124 5.78 11.34 14.75", "the path's end": "Si81 5.01 12.27 12.77; N111 4.67 11.43 14.21; Si112 3.87 14.30 16.56; C113 3.20 14.94 18.14; H114 2.39 15.65 17.96; H115 2.80 14.13 18.75; H116 3.97 15.45 18.72; C117 4.58 15.52 15.40; H118 4.95 15.04 14.49; H119 3.83 16.26 15.10; H120 5.42 16.05 15.85; F121 2.70 13.49 15.80; H122 4.89 10.44 14.23; F123 4.95 13.16 16.86; H124 4.88 11.85 15.11"}, "run_times": ["relaxations with the learned potential PET-MAD and D3(BJ) (122 atoms): 138 s on 8 vCPUs (Intel Xeon).", "search for the step's paths with the learned potential PET-MAD and D3(BJ) (124 atoms): 4,605 s on 16 vCPUs (AMD EPYC).", "starts for a second search with the learned potential PET-MAD and D3(BJ) (124 atoms): 590 s on 8 vCPUs (AMD EPYC).", "searches for saddles and their ends with a learned potential, and not DFT (124 atoms): 38 s on one shared H100.", "single points on a second search's paths with the learned potential PET-MAD and D3(BJ) (124 atoms): 89 s on 4 vCPUs (AMD EPYC).", "search for the lowest product with the learned potential PET-MAD and D3(BJ) (124 atoms): 302 s on 16 vCPUs (Intel Xeon).", "first guesses at the step's saddles with the learned potential PET-MAD and D3(BJ) (124 atoms): 329 s on 16 vCPUs (Intel Xeon).", "relaxations with a learned potential, and not DFT (113 atoms): 31 s on one shared H100.", "checks of the proposed structures with the learned potential PET-MAD and D3(BJ) (124 atoms): 76 s on 8 vCPUs (AMD EPYC).", "search for adsorbed complexes with the learned potential PET-MAD and D3(BJ), 2 runs (124 atoms): 618 to 904 s each on 16 vCPUs (AMD EPYC, Intel Xeon).", "single points of a molecule or a capped cluster in HSE06-D3(BJ), ωB97M-V, r²SCAN+rVV10, in a triple-zeta basis, in PySCF, 9 runs (2 to 18 atoms): 10 to 128 s each on 8 vCPUs (AMD EPYC, Intel Xeon).", "CCSD(T) of a molecule or a capped cluster in a triple-zeta basis, with MP2 in a quadruple-zeta one, in PySCF, 4 runs (2 to 16 atoms): 10 to 117 s each on 8 vCPUs (AMD EPYC).", "CCSD(T) of a molecule or a capped cluster in a triple-zeta basis, with MP2 in a quadruple-zeta one, in PySCF, 5 runs (18 atoms): 239 to 272 s each on 16 vCPUs (AMD EPYC)."]}